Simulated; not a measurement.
{"material": "amorphous Al₃₁Ge₃₁Ti₃₁Si₇ oxide", "family": "optical oxide films and glasses", "design": {"base": "Ti", "second": "Si", "second_percent": 7, "third": "Ge", "third_percent": 31, "fourth": "Al", "fourth_percent": 31}, "nominal_atomic_percent": {"Al": 10.9, "Ge": 10.9, "O": 64.85, "Si": 2.46, "Ti": 10.9}, "method": "One cell of this glass, which learned potentials quenched from the melt and DFT then relaxed. One cell's values scatter about the glass's. Springs kept the hot anions from pairing. So fast a quench leaves more disorder than a real glass has, and the composition may really crystallise or unmix. VASP then calculated the cells in r²SCAN+rVV10 at one k-point, without spin. A cell counts as relaxed if no force is over 0.15 eV/Å. A learned potential proposes how the ions follow a strain or a field, and directions in which it slides are pinned. That can leave one cell's modulus a fifth too high. The moduli are Voigt's averages, an upper bound. Neighbours are counted within 1.32 times the cation's usual distance to its three nearest anions, and their means are over the cations. The mean bond length averages each kind of bond's median. The formation energy is from the elements' crystals and molecules, whose runs had their own cutoff and k-meshes, with no correction. The electrons' responses are plain r²SCAN's. The spectrum is of independent electrons on a finer mesh, with the empty bands raised by HSE06's shift. Tauc's line is fitted where α is 30,000 to 200,000 per cm, and no gap is given where it ends well below the cells' lowest transitions. The index is at 633 nm, from ε∞ in a finite field, with that spectrum's dispersion.", "check_against_measurements": {"summary": "Against measurements on dense films and bulk glasses of oxides and oxynitrides, this method's mean error, and its root-mean-square error in a change, were: density 1% low and 5% (45 cases); Young's modulus 18% low and 21% (29 cases); index 1% high and 3% (34 cases); dielectric constant κ 3% low and 37% (76 cases); Tauc gap 13% low and 23% (31 cases, and 1 with no value). Over amorphous materials of all sorts, they were 1% high and 2% for 50 bond lengths, and 1% high and 13% for 53 coordination numbers. No formation energy or thermal conductivity was compared.", "properties": {"density": {"bar": "met", "least_change_taken_as_resolved": "12%"}, "Young's modulus": {"bar": "missed, with an error in a change of 21% (23% among films), against a bar of 11% and 64% for predicting no change", "least_change_taken_as_resolved": "26%"}, "refractive index": {"bar": "missed, with an error in a change of 4.1% among films, against a bar of 3.5% and 19% for predicting no change", "least_change_taken_as_resolved": "7%"}, "dielectric constant κ": {"bar": "missed, with an error in a change of 37% (45% among films), against a bar of 15% and 90% for predicting no change", "least_change_taken_as_resolved": "57%"}, "Tauc gap": {"bar": "missed, with an error in a change of 23%, against a bar of 9% and 39% for predicting no change", "least_change_taken_as_resolved": "26%"}, "mean bond length": {"bar": "missed, with an error in a change of 2.7% among films, against a bar of 2% and 22% for predicting no change", "least_change_taken_as_resolved": "4%"}, "mean coordination number": {"bar": "missed, with an error in a change of 13% (15% among films), against a bar of 10% and 69% for predicting no change", "least_change_taken_as_resolved": "17%"}}}, "atoms_in_the_cell": {"Al": 10, "Ge": 11, "O": 65, "Si": 3, "Ti": 11}, "density_g_per_cm3": 3.526, "youngs_modulus_gpa": 93.146, "mean_coordination": 4.571, "mean_bond_length_angstrom": 1.825, "formation_energy_ev_per_atom": -2.692, "static_dielectric_constant": 10.153, "refractive_index": 1.862, "tauc_gap_ev": 4.312, "bulk_modulus_gpa": 83.184, "shear_modulus_gpa": 35.461, "electronic_dielectric_constant": 3.35, "hse06_gap_between_levels_at_gamma_ev": 3.979, "failures": [], "structure_from_the_learned_potential": {"cubic_cell_side_angstrom": 10.868, "positions_angstrom": {"Al": [[7.173, 6.643, 2.957], [2.376, 7.905, 6.471], [2.209, 10.15, 10.43], [8.136, 9.853, 9.506], [6.252, 0.127, 5.303], [10.269, 3.255, 0.046], [3.506, 2.291, 8.624], [3.28, 7.149, 9.716], [5.216, 9.782, 10.637], [2.854, 5.402, 1.69]], "Ge": [[7.271, 8.205, 6.662], [6.258, 9.53, 2.793], [10.329, 7.289, 6.945], [5.863, 3.52, 5.36], [10.493, 4.006, 7.887], [1.118, 4.412, 5.351], [3.185, 10.633, 3.881], [10.805, 10.314, 8.213], [6.332, 3.153, 2.35], [4.101, 7.496, 3.68], [5.973, 7.146, 8.839]], "O": [[2.712, 7.011, 7.996], [10.181, 3.687, 2.774], [1.179, 10.284, 1.017], [1.793, 4.875, 2.96], [4.622, 5.95, 9.053], [2.945, 3.995, 8.542], [7.367, 8.676, 8.395], [0.776, 7.567, 5.885], [9.452, 10.868, 9.109], [4.594, 9.201, 3.363], [8.782, 7.53, 6.117], [6.515, 10.719, 9.839], [6.515, 4.626, 1.424], [5.279, 3.576, 3.712], [3.028, 1.357, 7.272], [3.811, 10.819, 10.858], [0.378, 3.571, 9.426], [6.073, 6.965, 7.09], [10.486, 8.566, 8.161], [5.049, 10.646, 7.692], [3.027, 7.092, 2.288], [10.417, 5.756, 7.868], [6.573, 0.215, 3.482], [0.806, 3.973, 0.875], [6.093, 1.848, 5.872], [3.388, 3.754, 1.134], [9.497, 2.359, 5.141], [7.826, 2.537, 3.067], [7.57, 3.822, 5.711], [6.086, 9.241, 1.129], [7.963, 5.392, 3.791], [8.099, 0.428, 5.378], [3.708, 0.844, 2.629], [2.426, 5.24, 6.051], [8.719, 8.957, 0.028], [5.469, 6.564, 3.246], [7.419, 1.001, 7.815], [10.542, 0.771, 3.695], [5.192, 2.082, 8.968], [9.059, 10.442, 2.301], [1.406, 1.966, 2.07], [3.581, 7.45, 5.277], [2.395, 8.401, 10.759], [2.728, 9.551, 6.882], [10.797, 0.36, 6.703], [6.468, 9.269, 5.606], [2.61, 5.792, 10.792], [2.734, 2.161, 10.25], [4.354, 0.005, 5.271], [1.408, 10.658, 9.042], [10.8, 8.029, 1.909], [4.831, 8.297, 9.705], [8.891, 4.232, 10.724], [10.406, 5.11, 5.087], [8.234, 6.756, 1.501], [7.188, 6.331, 9.751], [10.042, 1.639, 0.633], [9.026, 3.105, 7.821], [0.699, 3.234, 6.696], [5.514, 2.082, 1.219], [1.265, 3.005, 4.295], [2.111, 9.331, 3.305], [4.9, 4.365, 6.509], [1.958, 0.543, 4.878], [7.559, 8.396, 3.178]], "Si": [[0.94, 3.503, 2.617], [3.656, 10.824, 6.815], [6.023, 0.794, 8.543]], "Ti": [[7.732, 5.437, 0.317], [2.151, 3.959, 10.392], [1.622, 8.504, 1.761], [3.738, 1.799, 1.098], [0.489, 1.414, 5.347], [9.094, 4.127, 4.217], [8.62, 0.9, 3.72], [9.018, 8.622, 1.685], [0.066, 0.694, 1.805], [8.136, 2.149, 6.52], [3.668, 5.306, 7.446]]}}, "structure_relaxed_by_dft": {"cubic_cell_side_angstrom": 10.859, "positions_angstrom": {"Al": [[7.183, 6.651, 2.966], [2.363, 7.891, 6.46], [2.214, 10.149, 10.415], [8.126, 9.887, 9.47], [6.247, 0.138, 5.299], [10.27, 3.258, 0.062], [3.514, 2.302, 8.605], [3.269, 7.148, 9.721], [5.225, 9.781, 10.66], [2.848, 5.394, 1.683]], "Ge": [[7.241, 8.206, 6.657], [6.261, 9.518, 2.824], [10.308, 7.277, 6.951], [5.861, 3.509, 5.368], [10.483, 3.992, 7.885], [1.141, 4.394, 5.35], [3.189, 10.619, 3.871], [10.803, 10.314, 8.208], [6.319, 3.148, 2.332], [4.086, 7.487, 3.663], [5.958, 7.16, 8.85]], "O": [[2.722, 7.024, 7.992], [10.19, 3.657, 2.792], [1.168, 10.279, 0.989], [1.815, 4.859, 2.976], [4.615, 5.949, 9.074], [2.955, 4.006, 8.555], [7.34, 8.687, 8.387], [0.761, 7.547, 5.878], [9.46, 0.039, 9.108], [4.574, 9.201, 3.353], [8.748, 7.491, 6.134], [6.506, 10.721, 9.845], [6.496, 4.628, 1.408], [5.276, 3.56, 3.714], [3.025, 1.381, 7.248], [3.81, 10.805, 0.007], [0.385, 3.558, 9.43], [6.018, 6.981, 7.088], [10.462, 8.564, 8.162], [4.995, 10.617, 7.727], [3.027, 7.083, 2.259], [10.402, 5.746, 7.885], [6.561, 0.232, 3.483], [0.82, 3.963, 0.889], [6.086, 1.84, 5.896], [3.396, 3.759, 1.119], [9.498, 2.355, 5.143], [7.82, 2.535, 3.053], [7.577, 3.798, 5.697], [6.118, 9.242, 1.15], [7.972, 5.375, 3.756], [8.102, 0.422, 5.363], [3.718, 0.853, 2.627], [2.426, 5.234, 6.085], [8.721, 8.982, 10.853], [5.477, 6.58, 3.231], [7.404, 0.912, 7.776], [10.534, 0.786, 3.683], [5.204, 2.093, 8.939], [9.049, 10.443, 2.295], [1.429, 1.945, 2.065], [3.56, 7.425, 5.262], [2.388, 8.401, 10.743], [2.697, 9.546, 6.841], [10.76, 0.347, 6.683], [6.45, 9.272, 5.588], [2.592, 5.79, 10.784], [2.742, 2.158, 10.234], [4.355, 0.018, 5.274], [1.429, 10.666, 9.018], [10.767, 8.019, 1.878], [4.826, 8.295, 9.74], [8.91, 4.256, 10.725], [10.401, 5.083, 5.115], [8.194, 6.782, 1.481], [7.204, 6.336, 9.721], [10.03, 1.642, 0.643], [9.019, 3.071, 7.822], [0.707, 3.217, 6.699], [5.513, 2.073, 1.196], [1.291, 2.981, 4.299], [2.098, 9.324, 3.269], [4.909, 4.346, 6.534], [1.953, 0.523, 4.87], [7.58, 8.398, 3.205]], "Si": [[0.961, 3.48, 2.623], [3.632, 10.82, 6.805], [6.006, 0.776, 8.535]], "Ti": [[7.717, 5.438, 0.307], [2.152, 3.953, 10.371], [1.601, 8.493, 1.74], [3.728, 1.797, 1.094], [0.488, 1.407, 5.349], [9.099, 4.113, 4.221], [8.615, 0.899, 3.695], [8.993, 8.627, 1.648], [0.07, 0.686, 1.804], [8.135, 2.116, 6.522], [3.688, 5.325, 7.455]]}}, "run_times": ["melt and quench on the learned potential PET-MAD-S 1.6 (with VASP's single points, to correct its pressure), 6 runs (97 to 102 atoms): 6,772 to 9,875 s each on 4 vCPUs (AMD EPYC).", "r²SCAN+rVV10 relaxation in VASP, 6 runs (97 to 102 atoms): 648 to 1,416 s each on 16 vCPUs (AMD EPYC).", "r²SCAN response to a field in VASP, 4 runs (97 to 102 atoms): 1,220 to 1,707 s each on 16 vCPUs (AMD EPYC, Intel Xeon).", "r²SCAN response to a field in VASP (again, by damped steps, as the Born charges had missed their sum rule) (97 atoms): 2,744 s on 16 vCPUs (AMD EPYC).", "r²SCAN+rVV10 force constants in VASP, 4 runs (97 to 102 atoms): 844 to 1,589 s each on 16 vCPUs (AMD EPYC, Intel Xeon).", "r²SCAN+rVV10 elastic constants in VASP, 6 runs (97 to 102 atoms): 1,423 to 2,000 s each on 16 vCPUs (AMD EPYC, Intel Xeon).", "HSE06 levels in VASP, 4 runs (97 to 102 atoms): 228 to 266 s each on 16 vCPUs (AMD EPYC, Intel Xeon).", "r²SCAN optical spectrum in VASP, 4 runs (97 to 102 atoms): 662 to 1,102 s each on 16 vCPUs (AMD EPYC)."]}